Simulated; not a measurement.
{"formula": "Ba2Cu3O5", "space_group": "Immm", "property": "band gap", "method": {"name": "HSE06, without phonons or spin–orbit coupling", "program": "dft", "known_error": "In our tests HSE06 left no gap in two magnets that are measured to have one of about 1 eV or more."}, "notes": ["The calculation keeps the crystal's symmetry, so it could miss a gap that needs orbitals or charges to order, or atoms to pair.", "The remaining notes are on the crystal's structure and ground state.", "Without a U, r²SCAN can turn an insulating oxide or halide with moments into a metal.", "r²SCAN can give a metal moments that are too large, or that the real one lacks, and can choose the wrong order."], "caution": "The crystal's structure or ground state is in some doubt; see the notes after the results.", "structure": {"cell": {"a": 3.775, "b": 3.98, "c": 18.369}, "sites": [["Ba", "4i", 0, 0, 0.3907], ["Cu", "2a", 0, 0, 0], ["Cu", "4i", 0, 0, 0.2216], ["O", "2d", 0.5, 0, 0.5], ["O", "4i", 0, 0, 0.103], ["O", "4j", 0.5, 0, 0.2547]], "relaxed_in": "r²SCAN", "starting_structure": "a calculated one from the Open Quantum Materials Database"}, "values": {"band_gap_eV": 0.0, "sizes_of_the_largest_moments_within_atomic_spheres_μB": {"Cu": 0.68, "O": 0.12}}, "ground_state": {"method": "r²SCAN", "program": "dft", "energy_above_hull_meV_per_atom": 53, "band_gap_eV": 0.0, "magnetic_order": "antiferromagnetic"}, "notes_on_the_results": {"notes": ["The remaining notes are on the crystal's structure and ground state.", "Another structure of this formula, one built by analogy in space group Cmmm, lies 24 meV per atom below the crystal."]}, "run_times": {"this_property": ["HSE06 single point with band energies (20 atoms, 64 k-points, bands at 9 k-points, spin-polarised): 81 min on 16 vCPUs (AMD EPYC).", "HSE06 single point with band energies (20 atoms, 64 k-points, bands at 9 k-points, spin-polarised): 14 min on 32 vCPUs (AMD EPYC).", "PBEsol+U single point, 2 runs (20 atoms, 10 k-points, spin-polarised): 10 to 14 s each on 4 vCPUs (AMD EPYC).", "PBEsol+U search for the lowest filling of the orbitals (20 atoms, 10 k-points, spin-polarised, light settings): 3.9 min on 4 vCPUs (AMD EPYC).", "Together these used 30 vCPU-hours."]}}